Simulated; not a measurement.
{"property": "core-level binding energies and their shifts (XPS)", "surface": "bare Ti(0001)", "species": "MeOH (methanol), after a reaction on the surface. It is split into CH3O (bonded to the surface's Ti) and H (bonded to the surface's Ti). Within the adsorbate 1 O–H bond opened.", "structure_from": "r²SCAN+rVV10 in our DFT code relaxed it, after a search with a learned potential. That search was for the whole adsorbate and met this product on the way, so other products may lie lower, and the barrier to it wasn't calculated. In that functional it lies at -3.99 eV from the clean slab and the free adsorbate.", "series": ["Core levels of the products of the adsorption of water and the alcohols, ROH, on bare Ti(0001), changing the group R", "Core levels of the products of the adsorption of MeOH on the close-packed faces of bare metals, changing the metal"], "slab": "The slab was cut from the bulk crystal, with 4 atomic layers. The lowest 2 are held at the bulk's places. Here its cell has 64 Ti, C, O and 4 H in all, on 1.19 nm², which makes 0.84 of the added species per nm². This slab's lowest state is magnetic in r²SCAN+rVV10, and more weakly so in RPBE, which wasn't checked against a measurement.", "definition": "A binding energy is the energy that takes one electron out of that atom's core shell, with the other electrons relaxed and the nuclei held, as in the main line of an X-ray photoelectron spectrum (XPS). It counts from the Fermi level. For a shift from a gas, the clean face's work function is added. A shift is this line less the other, so that a positive one is a higher binding energy. Its initial-state part is the change in the depth of the shell's Kohn–Sham level without a hole, and its final-state part is the rest, which is negative where the hole is better screened. Satellites, multiplets and vibrations are left out.", "method": "Plane-wave PAW DFT in VASP 6.6.1, in r²SCAN, RPBE and PBEsol, all on that one structure, with a cutoff of 450 eV, real-space projectors, Gaussian smearing of 0.15 eV, a Γ-centred 3×3 mesh, and the Coulomb kernel cut off across the vacuum. The PAW files are Ti_sv, C, O and H. Each energy is the difference of two self-consistent total energies, with and without the hole (ΔSCF). The hole is spherical and has no spin, and the rest of the core is frozen. The runs have no spin. The electron goes to the Fermi level. Our own classical correction, for a charge and its mirror image with the calculated dipole, takes out the repulsion of the hole's periodic images. Charges are Bader's, from critic2, and count the hole's own. They're only a rough guide to a shift, since a hole makes its atom's basin swell, and the border between two atoms of one element moves easily. So a species' gain of Bader electrons overstates what the hole draws from the slab, most of all where its atom is bonded to the surface. A bond here is a distance within about 0.4 Å of the sum of two covalent radii.", "scale": "The calculation gives only differences, so each functional is made to match one measured line of each element, which no shift depends on: O 1s at 539.9 eV in H2O gas (as given by Ozaki et al., 2016); C 1s at 290.84 eV in CH4 gas (as given by Wang and Chong, 2025); Ti 2p3/2 at 453.8 eV from the Fermi level in titanium (as given by the X-Ray Data Booklet).", "known_errors": "Our lab check was on faces of metals, clean and with atoms or small molecules. r²SCAN missed 19 measured shifts of the substrate's own top atoms by 0.07 eV on average, or 20% of their mean size (RPBE by 0.06 eV and PBEsol by 0.06 eV), and by 0.1 at most, and had the right sign in 15 of the 15 of 0.2 eV or more. It missed 34 binding energies by 0.20 eV on average, or 0.05% (RPBE by 0.26 eV and PBEsol by 0.27 eV), and by 0.7 at most. In a change of those from one species or surface to another it missed by 0.29 eV, or 23% of the changes' mean size. That met our own marks. It had no case like this one, with such a species on this sort of substrate, so these values' errors may be larger. On the molecules by which we chose the PAW files, r²SCAN's shifts differed on average from those of all-electron PySCF, whose whole core relaxes, by 0.03 eV for O (2%; 8 molecules; 0.05 eV in the final-state part alone), 0.05 eV for C (1%; 10 molecules; 0.03 eV in the final-state part alone) and 0.09 eV for Ti (3%; 3 molecules; 0.10 eV in the final-state part alone). In tests on Al, Cu or Ru, a line moved by 0.02 eV on average and 0.07 at most with the holes twice as far apart, at the same coverage (6 holes, in PBEsol); by 0.01 eV on average and 0.02 at most with a finer k-mesh (6 holes, in PBEsol); by 0.04 eV on average and 0.14 at most with a cutoff of 600 eV and exact projectors (6 holes, in r²SCAN). At the top of a tall species the holes' distance moved one by 0.11 eV. No thicker slab of a metal was tested. No shift of a surface species from a free molecule was checked against measurements, and such a one also has the error of the face's vacuum level. The lines are for this coverage, and include the field of the species in the other cells. In three PBEsol tests outside metals, a quarter of the coverage moved a line by 0.14 to 0.37 eV, or 14 to 27% of the species' change to the vacuum level. A line also depends on its structure: bonds 0.02 Å shorter moved one molecule's Hf 4f by 0.22 eV.", "substrate": {"about": "Its own lines are of a hole in a supercell of 96 atoms of the bulk crystal, at the slab's calculated lattice. The scales' crystals have lattices of their own, so even a pure metal's line can differ a little from the one that sets its scale.", "binding_energy_eV": {"Ti 2p3/2": {"r²SCAN": 453.73, "RPBE": 453.73, "PBEsol": 453.73}}, "clean_face's_work_function_eV": {"r²SCAN": 4.56, "RPBE": 4.31, "PBEsol": 4.49}, "work_function_with_the_species_in_r²SCAN_eV": 4.07}, "lines": [{"line": "O 1s", "atom": "O1", "which_is": "O in CH3O, bonded to C, and to 3 Ti of the surface", "atoms_like_it_with_itself": 1, "bond_lengths_ang": {"C": [1.44], "surface Ti": [2.08, 2.09, 2.1]}, "height_over_the_clean_face's_outermost_heavy_atom_ang": 1.3, "binding_energy_eV": {"r²SCAN": 532.43, "RPBE": 532.38, "PBEsol": 532.54}, "shifts": [{"from": "free MeOH's O bonded to H and C", "eV": {"r²SCAN": -2.12, "RPBE": -2.4, "PBEsol": -2.14}, "initial-state_part_in_r²SCAN_eV": 2.19, "final-state_part_in_r²SCAN_eV": -4.31}], "in_r²SCAN": {"bader_charge_without_and_with_the_hole_e": [-1.31, -0.82], "species'_gain_of_bader_electrons_with_the_hole": 0.39, "correction_for_the_hole's_images_already_included_eV": 0.0}}, {"line": "C 1s", "atom": "C2", "which_is": "C in CH3O, bonded to 3 H and O", "atoms_like_it_with_itself": 1, "bond_lengths_ang": {"H": [1.09, 1.09, 1.09], "O": [1.44]}, "height_over_the_clean_face's_outermost_heavy_atom_ang": 2.8, "binding_energy_eV": {"r²SCAN": 286.45, "RPBE": 286.38, "PBEsol": 286.34}, "shifts": [{"from": "free MeOH's C bonded to 3 H and O", "eV": {"r²SCAN": -1.49, "RPBE": -1.74, "PBEsol": -1.65}, "initial-state_part_in_r²SCAN_eV": 1.49, "final-state_part_in_r²SCAN_eV": -2.98}], "in_r²SCAN": {"bader_charge_without_and_with_the_hole_e": [0.37, -0.64], "species'_gain_of_bader_electrons_with_the_hole": 0.46, "correction_for_the_hole's_images_already_included_eV": -0.02}}, {"line": "Ti 2p3/2", "atom": "Ti3", "which_is": "surface Ti bonded to H and 9 Ti, and to O of the species", "atoms_like_it_with_itself": 1, "bond_lengths_ang": {"H": [1.97], "Ti": "2.81 to 3.00", "species O": [2.1]}, "height_over_the_clean_face's_outermost_heavy_atom_ang": 0.0, "binding_energy_eV": {"r²SCAN": 453.81, "RPBE": 453.84, "PBEsol": 453.84}, "shifts": [{"from": "the substrate's own line", "eV": {"r²SCAN": 0.09, "RPBE": 0.1, "PBEsol": 0.11}, "initial-state_part_in_r²SCAN_eV": 0.23, "final-state_part_in_r²SCAN_eV": -0.14}], "in_r²SCAN": {"bader_charge_without_and_with_the_hole_e": [0.56, -0.15], "correction_for_the_hole's_images_already_included_eV": 0.0}}, {"line": "Ti 2p3/2", "atom": "Ti4", "which_is": "surface Ti bonded to H and 9 Ti", "atoms_like_it_with_itself": 2, "bond_lengths_ang": {"H": [1.97], "Ti": "2.76 to 3.01"}, "height_over_the_clean_face's_outermost_heavy_atom_ang": 0.0, "binding_energy_eV": {"r²SCAN": 453.66, "RPBE": 453.69, "PBEsol": 453.69}, "shifts": [{"from": "the substrate's own line", "eV": {"r²SCAN": -0.07, "RPBE": -0.05, "PBEsol": -0.05}, "initial-state_part_in_r²SCAN_eV": 0.07, "final-state_part_in_r²SCAN_eV": -0.14}], "in_r²SCAN": {"bader_charge_without_and_with_the_hole_e": [-0.01, -0.56], "range_of_the_like_atoms'_initial-state_shifts_from_this_one_eV": [0.0, 0.06], "correction_for_the_hole's_images_already_included_eV": 0.0}}, {"line": "Ti 2p3/2", "atom": "Ti5", "which_is": "surface Ti bonded to 9 Ti, and to O of the species", "atoms_like_it_with_itself": 2, "bond_lengths_ang": {"Ti": "2.81 to 3.01", "species O": [2.09]}, "height_over_the_clean_face's_outermost_heavy_atom_ang": 0.1, "binding_energy_eV": {"r²SCAN": 453.79, "RPBE": 453.8, "PBEsol": 453.8}, "shifts": [{"from": "the substrate's own line", "eV": {"r²SCAN": 0.06, "RPBE": 0.06, "PBEsol": 0.07}, "initial-state_part_in_r²SCAN_eV": 0.24, "final-state_part_in_r²SCAN_eV": -0.18}], "in_r²SCAN": {"bader_charge_without_and_with_the_hole_e": [0.29, -0.43], "correction_for_the_hole's_images_already_included_eV": 0.0}}], "agreement_of_the_functionals": {"shifts_whose_sign_they_agree_on": 2, "shifts_whose_sign_they_disagree_on": 0, "other_shifts_within_0.1_eV_of_zero_in_one_or_more": 3, "their_mean_span": "0.12 eV, or 15% of the shifts' mean size"}, "clean_face's_top_atoms'_binding_energies_in_r²SCAN_eV": ["Ti bonded to 9 Ti, 0.0 Å deep: 453.67", "Ti bonded to 12 Ti, 2.2 Å deep: 453.67"], "structure": {"about": "In Å, with z along the outward normal. The atoms with lines are numbered, and the rest of the species and the slab's nearest atoms follow.", "cell_ang": [[11.71, 0.0, 0.0], [-5.855, 10.141, 0.0], [0.0, 0.0, 21.0]], "atoms": ["O1 0.00 0.00 0.00", "C2 0.03 0.02 1.44", "Ti3 0.05 1.67 -1.27", "Ti4 2.91 1.74 -1.35", "Ti5 1.42 -0.87 -1.26", "H 0.98 0.44 1.77", "H -0.79 0.64 1.80", "H -0.09 -1.00 1.82", "H 1.48 2.51 -0.22", "Ti -1.45 -0.82 -1.25", "Ti 4.40 2.52 -3.54", "Ti 2.90 -0.01 -3.51", "Ti 1.45 2.54 -3.58", "Ti -0.01 -0.02 -3.52", "Ti 1.49 -2.53 -3.53", "Ti 1.45 4.16 -1.29", "Ti -1.44 2.52 -3.53", "Ti 4.41 4.22 -1.33", "Ti 0.01 -3.42 -1.40", "Ti 2.93 -3.38 -1.32", "Ti 5.84 1.68 -1.31", "Ti 4.37 -0.84 -1.33", "Ti -1.46 4.22 -1.33", "Ti -2.95 1.69 -1.39"]}, "run_times": ["the ground state of a slab in VASP, in PBEsol and then RPBE and then r²SCAN (70 atoms): 3,494 s on 16 vCPUs (Intel Xeon).", "a core hole of a slab in VASP, in PBEsol and then RPBE and then r²SCAN, 5 runs (70 atoms): 3,429 to 6,284 s each on 16 vCPUs (AMD EPYC, Intel Xeon)."]}